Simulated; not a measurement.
{"series": "Core levels after adsorption of trimethylsilyl compounds, Me3SiX, on amorphous HfO₂ with 6.7 OH per nm²", "what_changes": "the group X", "about": "These values are gathered from the members' own records, and the series may have further members that aren't given here. A pair of members is compared in the methods that have both. The methods disagree on it if two put it in opposite orders, each by more than any stated margin, and it's otherwise too close to tell if one is within that margin. Signs are counted likewise. A percentage is null where the mean size is within the margin. Agreement between methods doesn't show that they're right.", "quantities": [{"quantity": "Si 2p3/2 binding energy from the clean face's vacuum level, in eV", "methods_and_checks": ["Plane-wave PAW DFT in VASP 6.6.1, as the difference of total energies with and without a core hole, corrected on a surface for the hole's periodic images. Each functional takes the same structure, which r²SCAN+rVV10 in our DFT code relaxed, mostly from a learned potential's proposal. Each element's binding energies are tied to one measured line, so the functionals' agreement on their size shows little, and it's their changes between members that test them. The runs have a frozen core, and on our test molecules r²SCAN's 2p shifts of Al, Si, P and S were on average 6 to 7% larger than all-electron PySCF's, by up to 0.6 eV, and some metals' were off by as large a share or more. A small shift whose initial- and final-state parts nearly cancel can be off by a larger one. A member with unlike atoms of an element gives the sort that its note names. Unless the quantity names an element, that atom can be of another element from one member to the next, as the one that binds comes first. Outside metals each face has its own zero, its vacuum level, so a change of binding energy between faces includes that of their potentials, and spectra wouldn't show it as it stands. Members can differ in their site and coverage, and their own records have the known errors."], "members": [{"member": "SiHMe3", "note": "2p3/2 of Si in SiHMe3, bonded to H and 3 C; its sort is unchecked against measurements", "r²SCAN": 105.39, "HSE06": 105.45, "PBEsol": 105.32}, {"member": "SiMe3F", "note": "2p3/2 of Si in SiMe3F, bonded to F and 3 C; its sort is unchecked against measurements", "r²SCAN": 106.6, "HSE06": 106.66, "PBEsol": 106.48}, {"member": "SiMe3Cl", "note": "2p3/2 of Si in SiMe3Cl, bonded to 3 C and Cl; its sort is unchecked against measurements", "r²SCAN": 106.22, "HSE06": 106.27, "PBEsol": 106.12}, {"member": "SiMe3(OH)", "note": "2p3/2 of Si in SiMe3(OH), bonded to O and 3 C; its sort is unchecked against measurements", "r²SCAN": 105.77, "HSE06": 105.82, "PBEsol": 105.67}, {"member": "SiMe3(OMe)", "note": "2p3/2 of Si in SiMe3(OMe), bonded to O and 3 C; its sort is unchecked against measurements", "r²SCAN": 105.9, "HSE06": 105.94, "PBEsol": 105.8}, {"member": "SiMe3(OEt)", "note": "2p3/2 of Si in SiMe3(OEt), bonded to O and 3 C; its sort is unchecked against measurements", "r²SCAN": 105.81, "HSE06": 105.86, "PBEsol": 105.72}, {"member": "SiMe3(NMe2)", "note": "2p3/2 of Si in SiMe3(NMe2), bonded to N and 3 C; its sort is unchecked against measurements", "r²SCAN": 105.38, "HSE06": 105.42, "PBEsol": 105.31}, {"member": "SiMe3(NC4H8)", "note": "2p3/2 of Si in SiMe3(NC4H8), bonded to N and 3 C; its sort is unchecked against measurements", "r²SCAN": 105.35, "HSE06": 105.39, "PBEsol": 105.29}, {"member": "SiMe3(NHSiMe3)", "note": "2p3/2 of Si in SiMe3(NHSiMe3) (which has no bond to the surface), bonded to N and 3 C; its sort is unchecked against measurements", "r²SCAN": 105.47, "HSE06": 105.51, "PBEsol": 105.4}], "agreement": {"margin": 0.1, "all methods": {"on_each_member's_sign": {"agree": 9, "disagree": 0}, "on_each_pair's_order": {"agree": 29, "disagree": 0, "too_close_to_tell": 7}}, "HSE06 against r²SCAN": {"on_each_member's_sign": {"agree": 9, "disagree": 0}, "on_each_pair's_order": {"agree": 29, "disagree": 0, "too_close_to_tell": 7}, "mean_difference": 0.0478, "mean_absolute_difference_as_percent_of_the_mean_size": 0.0, "mean_absolute_difference_in_changes_between_members_as_percent_of_their_mean_size": 1.9}, "PBEsol against r²SCAN": {"on_each_member's_sign": {"agree": 9, "disagree": 0}, "on_each_pair's_order": {"agree": 29, "disagree": 0, "too_close_to_tell": 7}, "mean_difference": -0.0867, "mean_absolute_difference_as_percent_of_the_mean_size": 0.1, "mean_absolute_difference_in_changes_between_members_as_percent_of_their_mean_size": 4.7}}}, {"quantity": "shift of the named atom's line from the free molecule's, in eV", "methods_and_checks": ["Plane-wave PAW DFT in VASP 6.6.1, as the difference of total energies with and without a core hole, corrected on a surface for the hole's periodic images. Each functional takes the same structure, which r²SCAN+rVV10 in our DFT code relaxed, mostly from a learned potential's proposal. Each element's binding energies are tied to one measured line, so the functionals' agreement on their size shows little, and it's their changes between members that test them. The runs have a frozen core, and on our test molecules r²SCAN's 2p shifts of Al, Si, P and S were on average 6 to 7% larger than all-electron PySCF's, by up to 0.6 eV, and some metals' were off by as large a share or more. A small shift whose initial- and final-state parts nearly cancel can be off by a larger one. A member with unlike atoms of an element gives the sort that its note names. Unless the quantity names an element, that atom can be of another element from one member to the next, as the one that binds comes first. Outside metals each face has its own zero, its vacuum level, so a change of binding energy between faces includes that of their potentials, and spectra wouldn't show it as it stands. Members can differ in their site and coverage, and their own records have the known errors."], "members": [{"member": "SiHMe3", "note": "2p3/2 of Si in SiHMe3, bonded to H and 3 C; counted from free SiHMe3's Si bonded to H and 3 C; its sort is unchecked against measurements", "r²SCAN": -0.57, "HSE06": -0.54, "PBEsol": -0.67}, {"member": "SiMe3F", "note": "2p3/2 of Si in SiMe3F, bonded to F and 3 C; counted from free SiMe3F's Si bonded to F and 3 C; its sort is unchecked against measurements", "r²SCAN": -0.45, "HSE06": -0.43, "PBEsol": -0.54}, {"member": "SiMe3Cl", "note": "2p3/2 of Si in SiMe3Cl, bonded to 3 C and Cl; counted from free SiMe3Cl's Si bonded to 3 C and Cl; its sort is unchecked against measurements", "r²SCAN": -0.7, "HSE06": -0.68, "PBEsol": -0.78}, {"member": "SiMe3(OH)", "note": "2p3/2 of Si in SiMe3(OH), bonded to O and 3 C; counted from free SiMe3(OH)'s Si bonded to O and 3 C; its sort is unchecked against measurements", "r²SCAN": -0.7, "HSE06": -0.68, "PBEsol": -0.79}, {"member": "SiMe3(OMe)", "note": "2p3/2 of Si in SiMe3(OMe), bonded to O and 3 C; counted from free SiMe3(OMe)'s Si bonded to O and 3 C; its sort is unchecked against measurements", "r²SCAN": -0.42, "HSE06": -0.4, "PBEsol": -0.5}, {"member": "SiMe3(OEt)", "note": "2p3/2 of Si in SiMe3(OEt), bonded to O and 3 C; counted from free SiMe3(OEt)'s Si bonded to O and 3 C; its sort is unchecked against measurements", "r²SCAN": -0.43, "HSE06": -0.41, "PBEsol": -0.51}, {"member": "SiMe3(NMe2)", "note": "2p3/2 of Si in SiMe3(NMe2), bonded to N and 3 C; counted from free SiMe3(NMe2)'s Si bonded to N and 3 C; its sort is unchecked against measurements", "r²SCAN": -0.47, "HSE06": -0.46, "PBEsol": -0.55}, {"member": "SiMe3(NC4H8)", "note": "2p3/2 of Si in SiMe3(NC4H8), bonded to N and 3 C; counted from free SiMe3(NC4H8)'s Si bonded to N and 3 C; its sort is unchecked against measurements", "r²SCAN": -0.35, "HSE06": -0.33, "PBEsol": -0.42}, {"member": "SiMe3(NHSiMe3)", "note": "2p3/2 of Si in SiMe3(NHSiMe3) (which has no bond to the surface), bonded to N and 3 C; counted from free SiMe3(NHSiMe3)'s Si bonded to N and 3 C; its sort is unchecked against measurements", "r²SCAN": -0.42, "HSE06": -0.41, "PBEsol": -0.49}], "agreement": {"margin": 0.1, "all methods": {"on_each_member's_sign": {"agree": 9, "disagree": 0}, "on_each_pair's_order": {"agree": 20, "disagree": 0, "too_close_to_tell": 16}}, "HSE06 against r²SCAN": {"on_each_member's_sign": {"agree": 9, "disagree": 0}, "on_each_pair's_order": {"agree": 20, "disagree": 0, "too_close_to_tell": 16}, "mean_difference": 0.0189, "mean_absolute_difference_as_percent_of_the_mean_size": 3.8, "mean_absolute_difference_in_changes_between_members_as_percent_of_their_mean_size": 4.3}, "PBEsol against r²SCAN": {"on_each_member's_sign": {"agree": 9, "disagree": 0}, "on_each_pair's_order": {"agree": 20, "disagree": 0, "too_close_to_tell": 16}, "mean_difference": -0.0822, "mean_absolute_difference_as_percent_of_the_mean_size": 16.4, "mean_absolute_difference_in_changes_between_members_as_percent_of_their_mean_size": 7.8}}}, {"quantity": "C 1s binding energy from the clean face's vacuum level, in eV", "methods_and_checks": ["Plane-wave PAW DFT in VASP 6.6.1, as the difference of total energies with and without a core hole, corrected on a surface for the hole's periodic images. Each functional takes the same structure, which r²SCAN+rVV10 in our DFT code relaxed, mostly from a learned potential's proposal. Each element's binding energies are tied to one measured line, so the functionals' agreement on their size shows little, and it's their changes between members that test them. The runs have a frozen core, and on our test molecules r²SCAN's 2p shifts of Al, Si, P and S were on average 6 to 7% larger than all-electron PySCF's, by up to 0.6 eV, and some metals' were off by as large a share or more. A small shift whose initial- and final-state parts nearly cancel can be off by a larger one. A member with unlike atoms of an element gives the sort that its note names. Unless the quantity names an element, that atom can be of another element from one member to the next, as the one that binds comes first. Outside metals each face has its own zero, its vacuum level, so a change of binding energy between faces includes that of their potentials, and spectra wouldn't show it as it stands. Members can differ in their site and coverage, and their own records have the known errors."], "members": [{"member": "SiHMe3", "note": "1s of C in SiHMe3, bonded to 3 H and Si; its sort is unchecked against measurements", "r²SCAN": 289.06, "HSE06": 289.11, "PBEsol": 289.04}, {"member": "SiMe3F", "note": "1s of C in SiMe3F, bonded to 3 H and Si; its sort is unchecked against measurements", "r²SCAN": 289.3, "HSE06": 289.35, "PBEsol": 289.27}, {"member": "SiMe3Cl", "note": "1s of C in SiMe3Cl, bonded to 3 H and Si; its sort is unchecked against measurements", "r²SCAN": 289.2, "HSE06": 289.24, "PBEsol": 289.18}, {"member": "SiMe3(OH)", "note": "1s of C in SiMe3(OH), bonded to 3 H and Si; its sort is unchecked against measurements", "r²SCAN": 288.83, "HSE06": 288.89, "PBEsol": 288.78}, {"member": "SiMe3(OMe)", "note": "1s of C in SiMe3(OMe), bonded to 3 H and O; its sort is unchecked against measurements", "r²SCAN": 291.17, "HSE06": 291.22, "PBEsol": 291.0}, {"member": "SiMe3(OEt)", "note": "1s of C in SiMe3(OEt), bonded to 2 H, O and C; its sort is unchecked against measurements", "r²SCAN": 291.12, "HSE06": 291.18, "PBEsol": 291.0}, {"member": "SiMe3(NMe2)", "note": "1s of C in SiMe3(NMe2), bonded to 3 H and N; its sort is unchecked against measurements", "r²SCAN": 290.06, "HSE06": 290.1, "PBEsol": 289.96}, {"member": "SiMe3(NC4H8)", "note": "1s of C in SiMe3(NC4H8), bonded to 2 H, N and C; its sort is unchecked against measurements", "r²SCAN": 289.91, "HSE06": 289.97, "PBEsol": 289.86}, {"member": "SiMe3(NHSiMe3)", "note": "1s of C in SiMe3(NHSiMe3) (which has no bond to the surface), bonded to 3 H and Si; its sort is unchecked against measurements", "r²SCAN": 288.76, "HSE06": 288.8, "PBEsol": 288.73}], "agreement": {"margin": 0.1, "all methods": {"on_each_member's_sign": {"agree": 9, "disagree": 0}, "on_each_pair's_order": {"agree": 32, "disagree": 0, "too_close_to_tell": 4}}, "HSE06 against r²SCAN": {"on_each_member's_sign": {"agree": 9, "disagree": 0}, "on_each_pair's_order": {"agree": 33, "disagree": 0, "too_close_to_tell": 3}, "mean_difference": 0.05, "mean_absolute_difference_as_percent_of_the_mean_size": 0.0, "mean_absolute_difference_in_changes_between_members_as_percent_of_their_mean_size": 0.9}, "PBEsol against r²SCAN": {"on_each_member's_sign": {"agree": 9, "disagree": 0}, "on_each_pair's_order": {"agree": 32, "disagree": 0, "too_close_to_tell": 4}, "mean_difference": -0.0656, "mean_absolute_difference_as_percent_of_the_mean_size": 0.0, "mean_absolute_difference_in_changes_between_members_as_percent_of_their_mean_size": 5.5}}}, {"quantity": "shift from the substrate's own line, of a surface atom that the species has changed, in eV", "methods_and_checks": ["Plane-wave PAW DFT in VASP 6.6.1, as the difference of total energies with and without a core hole, corrected on a surface for the hole's periodic images. Each functional takes the same structure, which r²SCAN+rVV10 in our DFT code relaxed, mostly from a learned potential's proposal. Each element's binding energies are tied to one measured line, so the functionals' agreement on their size shows little, and it's their changes between members that test them. The runs have a frozen core, and on our test molecules r²SCAN's 2p shifts of Al, Si, P and S were on average 6 to 7% larger than all-electron PySCF's, by up to 0.6 eV, and some metals' were off by as large a share or more. A small shift whose initial- and final-state parts nearly cancel can be off by a larger one. A member with unlike atoms of an element gives the sort that its note names. Unless the quantity names an element, that atom can be of another element from one member to the next, as the one that binds comes first. Outside metals each face has its own zero, its vacuum level, so a change of binding energy between faces includes that of their potentials, and spectra wouldn't show it as it stands. Members can differ in their site and coverage, and their own records have the known errors."], "members": [{"member": "SiHMe3", "note": "4f7/2 of surface Hf bonded to 6 O and H; its sort is unchecked against measurements", "r²SCAN": 0.21, "HSE06": 0.22, "PBEsol": 0.19}, {"member": "SiMe3F", "note": "4f7/2 of surface Hf bonded to 6 O, and to F of the species; its sort is unchecked against measurements", "r²SCAN": 0.32, "HSE06": 0.34, "PBEsol": 0.3}, {"member": "SiMe3Cl", "note": "4f7/2 of surface Hf bonded to 6 O, and to Cl of the species; its sort is unchecked against measurements", "r²SCAN": 0.27, "HSE06": 0.29, "PBEsol": 0.24}, {"member": "SiMe3(OH)", "note": "4f7/2 of surface Hf bonded to 6 O, and to O of the species; its sort is unchecked against measurements", "r²SCAN": 0.45, "HSE06": 0.47, "PBEsol": 0.4}, {"member": "SiMe3(OMe)", "note": "4f7/2 of surface Hf bonded to 6 O, and to O of the species; its sort is unchecked against measurements", "r²SCAN": 0.29, "HSE06": 0.3, "PBEsol": 0.26}, {"member": "SiMe3(OEt)", "note": "4f7/2 of surface Hf bonded to 6 O, and to O of the species; its sort is unchecked against measurements", "r²SCAN": 0.33, "HSE06": 0.35, "PBEsol": 0.3}, {"member": "SiMe3(NMe2)", "note": "4f7/2 of surface Hf bonded to 6 O, and to N of the species; its sort is unchecked against measurements", "r²SCAN": 0.28, "HSE06": 0.3, "PBEsol": 0.24}, {"member": "SiMe3(NC4H8)", "note": "4f7/2 of surface Hf bonded to 6 O, and to N of the species; its sort is unchecked against measurements", "r²SCAN": 0.29, "HSE06": 0.32, "PBEsol": 0.26}], "agreement": {"margin": 0.1, "all methods": {"on_each_member's_sign": {"agree": 8, "disagree": 0}, "on_each_pair's_order": {"agree": 7, "disagree": 0, "too_close_to_tell": 21}}, "HSE06 against r²SCAN": {"on_each_member's_sign": {"agree": 8, "disagree": 0}, "on_each_pair's_order": {"agree": 9, "disagree": 0, "too_close_to_tell": 19}, "mean_difference": 0.0187, "mean_absolute_difference_as_percent_of_the_mean_size": 6.1, "mean_absolute_difference_in_changes_between_members_as_percent_of_their_mean_size": null}, "PBEsol against r²SCAN": {"on_each_member's_sign": {"agree": 8, "disagree": 0}, "on_each_pair's_order": {"agree": 7, "disagree": 0, "too_close_to_tell": 21}, "mean_difference": -0.0312, "mean_absolute_difference_as_percent_of_the_mean_size": 10.2, "mean_absolute_difference_in_changes_between_members_as_percent_of_their_mean_size": null}}}, {"quantity": "O 1s binding energy from the clean face's vacuum level, in eV", "methods_and_checks": ["Plane-wave PAW DFT in VASP 6.6.1, as the difference of total energies with and without a core hole, corrected on a surface for the hole's periodic images. Each functional takes the same structure, which r²SCAN+rVV10 in our DFT code relaxed, mostly from a learned potential's proposal. Each element's binding energies are tied to one measured line, so the functionals' agreement on their size shows little, and it's their changes between members that test them. The runs have a frozen core, and on our test molecules r²SCAN's 2p shifts of Al, Si, P and S were on average 6 to 7% larger than all-electron PySCF's, by up to 0.6 eV, and some metals' were off by as large a share or more. A small shift whose initial- and final-state parts nearly cancel can be off by a larger one. A member with unlike atoms of an element gives the sort that its note names. Unless the quantity names an element, that atom can be of another element from one member to the next, as the one that binds comes first. Outside metals each face has its own zero, its vacuum level, so a change of binding energy between faces includes that of their potentials, and spectra wouldn't show it as it stands. Members can differ in their site and coverage, and their own records have the known errors."], "members": [{"member": "SiMe3(OH)", "note": "1s of O in SiMe3(OH), bonded to H and Si, and to Hf of the surface; its sort is unchecked against measurements", "r²SCAN": 536.89, "HSE06": 536.87, "PBEsol": 536.82}, {"member": "SiMe3(OMe)", "note": "1s of O in SiMe3(OMe), bonded to C and Si, and to Hf of the surface; its sort is unchecked against measurements", "r²SCAN": 537.35, "HSE06": 537.33, "PBEsol": 537.35}, {"member": "SiMe3(OEt)", "note": "1s of O in SiMe3(OEt), bonded to C and Si, and to Hf of the surface; its sort is unchecked against measurements", "r²SCAN": 537.1, "HSE06": 537.09, "PBEsol": 537.11}], "agreement": {"margin": 0.1, "all methods": {"on_each_member's_sign": {"agree": 3, "disagree": 0}, "on_each_pair's_order": {"agree": 3, "disagree": 0}}, "HSE06 against r²SCAN": {"on_each_member's_sign": {"agree": 3, "disagree": 0}, "on_each_pair's_order": {"agree": 3, "disagree": 0}, "mean_difference": -0.0167, "mean_absolute_difference_as_percent_of_the_mean_size": 0.0, "mean_absolute_difference_in_changes_between_members_as_percent_of_their_mean_size": 2.2}, "PBEsol against r²SCAN": {"on_each_member's_sign": {"agree": 3, "disagree": 0}, "on_each_pair's_order": {"agree": 3, "disagree": 0}, "mean_difference": -0.02, "mean_absolute_difference_as_percent_of_the_mean_size": 0.0, "mean_absolute_difference_in_changes_between_members_as_percent_of_their_mean_size": 17.4}}}, {"quantity": "N 1s binding energy from the clean face's vacuum level, in eV", "methods_and_checks": ["Plane-wave PAW DFT in VASP 6.6.1, as the difference of total energies with and without a core hole, corrected on a surface for the hole's periodic images. Each functional takes the same structure, which r²SCAN+rVV10 in our DFT code relaxed, mostly from a learned potential's proposal. Each element's binding energies are tied to one measured line, so the functionals' agreement on their size shows little, and it's their changes between members that test them. The runs have a frozen core, and on our test molecules r²SCAN's 2p shifts of Al, Si, P and S were on average 6 to 7% larger than all-electron PySCF's, by up to 0.6 eV, and some metals' were off by as large a share or more. A small shift whose initial- and final-state parts nearly cancel can be off by a larger one. A member with unlike atoms of an element gives the sort that its note names. Unless the quantity names an element, that atom can be of another element from one member to the next, as the one that binds comes first. Outside metals each face has its own zero, its vacuum level, so a change of binding energy between faces includes that of their potentials, and spectra wouldn't show it as it stands. Members can differ in their site and coverage, and their own records have the known errors."], "members": [{"member": "SiMe3(NMe2)", "note": "1s of N in SiMe3(NMe2), bonded to 2 C and Si, and to Hf of the surface; its sort is unchecked against measurements", "r²SCAN": 403.47, "HSE06": 403.53, "PBEsol": 403.54}, {"member": "SiMe3(NC4H8)", "note": "1s of N in SiMe3(NC4H8), bonded to 2 C and Si, and to Hf of the surface; its sort is unchecked against measurements", "r²SCAN": 403.23, "HSE06": 403.3, "PBEsol": 403.32}, {"member": "SiMe3(NHSiMe3)", "note": "1s of N in SiMe3(NHSiMe3) (which has no bond to the surface), bonded to H and 2 Si; its sort is unchecked against measurements", "r²SCAN": 402.59, "HSE06": 402.65, "PBEsol": 402.62}], "agreement": {"margin": 0.1, "all methods": {"on_each_member's_sign": {"agree": 3, "disagree": 0}, "on_each_pair's_order": {"agree": 3, "disagree": 0}}, "HSE06 against r²SCAN": {"on_each_member's_sign": {"agree": 3, "disagree": 0}, "on_each_pair's_order": {"agree": 3, "disagree": 0}, "mean_difference": 0.0633, "mean_absolute_difference_as_percent_of_the_mean_size": 0.0, "mean_absolute_difference_in_changes_between_members_as_percent_of_their_mean_size": 1.1}, "PBEsol against r²SCAN": {"on_each_member's_sign": {"agree": 3, "disagree": 0}, "on_each_pair's_order": {"agree": 3, "disagree": 0}, "mean_difference": 0.0633, "mean_absolute_difference_as_percent_of_the_mean_size": 0.0, "mean_absolute_difference_in_changes_between_members_as_percent_of_their_mean_size": 6.8}}}]}